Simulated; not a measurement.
{"formula": "AgIn6Sn3", "space_group": "P2_1/m", "property": "electric field gradients and quadrupole couplings", "method": {"name": "r²SCAN", "program": "dft", "known_error": "In our tests on 74 crystals, 83 quadrupole couplings of various elements lay typically 10% from the measured ones, and within 25% four times in five, though small ones can be far off."}, "notes": ["The gradients are for atoms at rest. Vzz is the tensor's principal value of largest size. A coupling is the size of eQVzz/h, for the isotope's tabulated quadrupole moment Q (Stone, IAEA, INDC(NDS)-0833, 2021). A site's number counts its element's sites in the structure's order.", "Spin–orbit coupling is left out, which can move the gradients at and beside In and Sn. In our tests it moved some heavy elements' by next to nothing, and Bi's in Bi₂Se₃ by over half.", "The remaining notes are on the crystal's structure and ground state.", "r²SCAN puts grey tin, the reference for Sn, about 0.1 eV per atom too far below white tin, the metal (against the real difference in Mehl et al., arXiv:2010.07168). So a metal's formation energy can be about 0.1 eV too high for each Sn atom, as our fit to measured intermetallics also finds, with a wide scatter. That changes its energy above the hull only where elemental Sn is a competing phase."], "caution": "Some of these results are doubtful; see the notes after them.", "values": {"sites": {"Ag": {"Vzz_1e21_V_per_m2": -2.85, "asymmetry": 0.45}, "In1": {"Vzz_1e21_V_per_m2": 2.85, "asymmetry": 1.0, "isotope": "115In", "quadrupole_coupling_size_MHz": 53.2, "highest_NQR_line_MHz": 8.1}, "In2": {"Vzz_1e21_V_per_m2": -7.06, "asymmetry": 0.38, "Vzz_axis": "along a (towards a neighbouring Sn)", "isotope": "115In", "quadrupole_coupling_size_MHz": 132, "highest_NQR_line_MHz": 21.7}, "In3": {"Vzz_1e21_V_per_m2": -11.2, "asymmetry": 0.61, "Vzz_axis": "along its bonds to Ag and In", "isotope": "115In", "quadrupole_coupling_size_MHz": 208, "highest_NQR_line_MHz": 33.6}, "In4": {"Vzz_1e21_V_per_m2": 3.25, "asymmetry": 0.59, "Vzz_axis": "at 47° to its shortest bond (to Ag)", "isotope": "115In", "quadrupole_coupling_size_MHz": 60.7, "highest_NQR_line_MHz": 9.83}, "In5": {"Vzz_1e21_V_per_m2": 2.61, "asymmetry": 0.97, "Vzz_axis": "along b", "isotope": "115In", "quadrupole_coupling_size_MHz": 48.7, "highest_NQR_line_MHz": 7.47}, "In6": {"Vzz_1e21_V_per_m2": 6.74, "asymmetry": 0.56, "Vzz_axis": "at 71° to its shortest bond (to Ag)", "isotope": "115In", "quadrupole_coupling_size_MHz": 126, "highest_NQR_line_MHz": 20.4}, "Sn1": {"Vzz_1e21_V_per_m2": -6.44, "asymmetry": 0.61}, "Sn2": {"Vzz_1e21_V_per_m2": -3.81, "asymmetry": 0.05}, "Sn3": {"Vzz_1e21_V_per_m2": 5.3, "asymmetry": 0.4}}}, "structure": {"cell": {"a": 10.498, "b": 4.365, "c": 12.446, "beta": 111.99}, "sites": [["Ag", "2e", 0.2211, 0.25, 0.088], ["In", "2e", -0.0114, 0.25, 0.583], ["In", "2e", 0.3749, 0.25, 0.4162], ["In", "2e", 0.4939, 0.25, 0.0945], ["In", "2e", 0.6045, 0.25, 0.7573], ["In", "2e", 0.7799, 0.25, 0.082], ["In", "2e", 0.9595, 0.25, 0.8953], ["Sn", "2e", 0.0734, 0.25, 0.2762], ["Sn", "2e", 0.2954, 0.25, 0.7413], ["Sn", "2e", 0.6734, 0.25, 0.4182]], "relaxed_in": "r²SCAN", "starting_structure": "a calculated one from the Alexandria database"}, "ground_state": {"method": "r²SCAN", "program": "dft", "energy_above_hull_meV_per_atom": 70, "magnetic_order": "none"}, "notes_on_the_results": {"notes": ["At In1, a coarser mesh of k-points changes the gradient by 9%.", "At In4, a coarser mesh of k-points changes the gradient by 9%.", "By Löwdin's projections, In2's p orbital along the axis of Vzz holds 0.64 electrons, and the two across it 0.57 each on average; In3's p orbital along the axis of Vzz holds 0.74 electrons, and the two across it 0.54 each on average; In6's p orbital along the axis of Vzz holds 0.61 electrons, and the two across it 0.68 each on average. These counts move charge from anions to cations, so they compare only between sites with like neighbours, and to about 0.03 electron. In our tests an imbalance of under 0.2 electron followed the gradient poorly.", "At Ag, Sn1, Sn2 and Sn3, a coarser mesh of k-points may change the gradient by up to a quarter, or by 0.04 × 10²¹ V/m² where it is small.", "Where the asymmetry is near 1, Vzz's sign and axis say little.", "The remaining notes are on the crystal's structure and ground state.", "The crystal's relaxation moved far from the starting structure."]}, "run_times": {"this_property": ["r²SCAN single point with electric field gradients, 2 runs (20 atoms): 12 s (168 k-points) and 55 s (360 k-points) on 16 vCPUs.", "r²SCAN single point (20 atoms, 168 k-points): 66 s on 16 vCPUs (Intel Xeon).", "Together these used 35 vCPU-minutes."]}}